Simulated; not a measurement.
{"formula": "Mn6SbO12", "space_group": "R-3", "property": "lattice thermal conductivity", "of": {"temperature_K": 300}, "method": {"name": "the phonons' Boltzmann equation with three-phonon, four-phonon and isotope scattering but none by electrons or spins, and wave-like tunnelling between branches, on forces from r²SCAN+U", "program": "The DFT code, phono3py 4.13 and FourPhonon 1.3, with our own scripts for the force constants", "known_error": "In our test on six metals, against the lattice's part in published calculations that have the electrons' scattering, three came within 15% and three were about 2 to 4 times too high, and four carbides and nitrides that we checked for their high values were 4 to 9 times too high."}, "notes": ["The crystal is taken as perfectly ordered, and any mixing of its elements on one kind of site, as in a solid solution, would usually lower the conductivity, and greatly if their masses differ widely.", "The conductivity is a mean over directions, for the perfect lattice as it is at 0 K, whether or not that survives to this temperature.", "The force constants were fitted to the forces in 22 randomly displaced supercells, without the long-range forces of Born charges, which need a gap.", "The forces are those of the ferromagnetic state that was calculated, at 0 K. Heat that the spins carry is left out, and so is their scattering of phonons. That scattering would lower the lattice's part, above all where the spins are disordered.", "The strongest bonds set the cubic forces' share, which says little of a loosely held atom.", "The carriers' medians are weighted by the heat that each mode carries, and that of the free path needn't be the product of the other two. These medians follow whichever modes still carry the heat, so more scattering can raise them.", "Branches are counted from the lowest at each wavevector.", "The phonons' mesh has 225 wavevectors, and a listed mode's share of the heat is that of all its equivalent wavevectors together. The modes nearest Γ also stand for the longer waves that the mesh misses, so their shares, and those of the lowest frequencies, depend on the mesh.", "Tunnelling between branches is in the conductivity, and is left out of the shares of the heat and of the medians.", "An element's sites are numbered in the order in which the structure lists them.", "The heat capacity and the diffusivity too are the vibrations' alone.", "The supercells' electrons are smeared by 0.2 eV, which weakens any anomaly that comes from the Fermi surface.", "Wavevectors q are in the reciprocal axes of the conventional cell.", "The values leave out spin–orbit coupling.", "The remaining notes are on the crystal's structure and ground state.", "r²SCAN+U can choose the wrong magnetic order, or give one to a crystal that really has none.", "With a U, an order of the d orbitals can distort a crystal far more than it really does."], "caution": "Some of these results are doubtful; see the notes after them.", "structure": {"cell": {"a": 8.813, "c": 17.822}, "sites": [["Mn", "18f", 0.0083, 0.7707, 0.4317], ["Mn", "18f", 0.0576, 0.8006, 0.9109], ["Sb", "6c", 0, 0, 0.272], ["O", "18f", 0.0027, 0.1927, 0.6724], ["O", "18f", 0.0119, 0.2325, 0.4551], ["O", "18f", 0.0451, 0.8428, 0.0724], ["O", "18f", 0.05, 0.8439, 0.7924]], "relaxed_in": "r²SCAN+U (U = 1.7 eV on Mn)", "starting_structure": "a calculated one from the Alexandria database"}, "values": {"conductivity_W_per_m_K": 2.9, "conductivity_by_axis_W_per_m_K": {"a": 3.2, "b": 3.2, "c": 2.5}, "isotopically_pure_conductivity_W_per_m_K": 2.9, "conductivity_in_100_nm_grains_W_per_m_K": 2.4, "conductivity_by_axis_within_one_100_nm_grain_W_per_m_K": {"a": 2.6, "b": 2.6, "c": 2.0}, "frequency_below_which_heat_is_carried_in_100_nm_grains_cm-1": {"50%": 67, "90%": 223}, "percent_of_heat_by_the_lowest_three_branches_in_100_nm_grains": 69, "lattice_thermal_diffusivity_mm2_per_s": 0.98, "isochoric_heat_capacity_MJ_per_m3_K": 3.02, "heat_carriers": {"median_free_path_nm": 24, "median_speed_km_per_s": 3.3, "median_lifetime_ps": 5.7, "percent_of_heat_capacity_that_carries_half_the_heat": 0.36}, "frequency_below_which_heat_is_carried_cm-1": {"50%": 63, "90%": 194}, "percent_of_heat_by_frequency_cm-1": {"0 to 50": 35, "50 to 100": 43, "100 to 150": 8, "150 to 200": 5, "200 to 250": 4, "250 to 300": 2, "over 300": 4}, "percent_of_heat_by_branch": {"1": 17, "2": 37, "3": 23, "4": 1, "5": 1, "6": 2, "7 to 114": 19}, "modes_that_carry_the_most_heat": [{"branch": 3, "at": "q = (1/5, 0, 0)", "equivalent_wavevectors": 6, "frequency_cm-1": 63, "speed_km_per_s": 6.9, "lifetime_ps": 8.0, "percent_of_heat": 9.7}, {"branch": 2, "at": "q = (1/5, 0, 0)", "equivalent_wavevectors": 6, "frequency_cm-1": 34, "speed_km_per_s": 3.8, "lifetime_ps": 23, "percent_of_heat": 8.6}, {"branch": 2, "at": "q = (0, 1/5, 1/3)", "equivalent_wavevectors": 6, "frequency_cm-1": 42, "speed_km_per_s": 3.9, "lifetime_ps": 19, "percent_of_heat": 6.1}, {"branch": 3, "at": "q = (1/5, 0, 1/3)", "equivalent_wavevectors": 6, "frequency_cm-1": 72, "speed_km_per_s": 5.9, "lifetime_ps": 5.7, "percent_of_heat": 4.1}, {"branch": 3, "at": "q = (0, 0, 1/3)", "equivalent_wavevectors": 2, "frequency_cm-1": 37, "speed_km_per_s": 5.8, "lifetime_ps": 18, "percent_of_heat": 3.7}, {"branch": 1, "at": "q = (1/5, 0, 0)", "equivalent_wavevectors": 6, "frequency_cm-1": 27, "speed_km_per_s": 3.0, "lifetime_ps": 13, "percent_of_heat": 3.0}, {"branch": 2, "at": "q = (1/5, 0, 1/3)", "equivalent_wavevectors": 6, "frequency_cm-1": 37, "speed_km_per_s": 3.3, "lifetime_ps": 12, "percent_of_heat": 2.7}, {"branch": 3, "at": "q = (0, 1/5, 1/3)", "equivalent_wavevectors": 6, "frequency_cm-1": 67, "speed_km_per_s": 5.6, "lifetime_ps": 4.1, "percent_of_heat": 2.7}], "heat_capacity_weighted_anharmonic_linewidth_percent_of_frequency": 2.9, "cubic_forces_at_classical_thermal_displacements_percent_of_harmonic": 16, "four_phonon_percent_of_heat_carrying_phonons_scattering": 2, "tunnelling_percent_of_conductivity": 28}, "ground_state": {"method": "r²SCAN+U", "program": "dft", "energy_above_hull_meV_per_atom": 64, "magnetic_order": "ferromagnetic", "kind_of_order_is_decided_in_this_method": false}, "notes_on_the_results": {"notes": ["In r²SCAN+U the crystal has no gap, or one of under 0.1 eV. Heat that electrons carry, which is most of a good metal's, is left out, and so is their scattering of phonons. In our test, InAs, InSb and black phosphorus, whose calculated gaps are under 0.1 eV, came within 13% of their measured conductivities. Cu, TiC and θ-TaN came within 15% of the lattice's part in published calculations that have that scattering, but W was 4 times as high. Al was about 2 to 3.5 times as high as published even without it. TiN, HfN, TaC and NbC, which were checked for their high values, were 4 to 9 times as high as published lattice parts.", "The conductivity would be 2% higher without four-phonon scattering, and unchanged in the relaxation-time approximation.", "Our own correction for the longest sound waves, which phono3py's mesh samples poorly, gives 14% of the conductivity.", "The grains' walls are taken to scatter every phonon. The conductivity in grains includes 0.83 W/(m K) of tunnelling, which was calculated again with the walls' scattering added to the modes' widths. The values by axis within one grain include tunnelling.", "Tunnelling isn't calculated again for the mean values without four-phonon scattering and with one isotope of each element, but is held at 0.83 W/(m K).", "By the fitted force constants, the lowest optical mode at Γ is 99 cm⁻¹, with 62% of its kinetic energy on Mn (57% on Mn2) and 31% on O (13% on O3 and 12% on O1); and the lowest mode of the waves that double the cell, at q = (1/2, 0, 1/2), is 55 cm⁻¹, with 48% of its kinetic energy on Mn (28% on Mn1 and 20% on Mn2), 29% on O (12% on O1) and 23% on Sb. A mode can be low because its atoms are heavy, so these shares needn't show which atom is held most loosely.", "A separate calculation of its harmonic spectrum, by frozen waves, found no imaginary mode at its own wavevectors.", "The remaining notes are on the crystal's structure and ground state.", "The crystal's relaxation began in space group R-3 with 19 atoms in the primitive cell, and didn't keep that symmetry.", "The magnetic order is undecided, since the lowest states are too close to rank with confidence.", "The ground state's Fermi level lies about 0.2 eV below a gap of about 0.4 eV, with 2 holes between them for every 38 atoms.", "The crystal comes out as a metal with its U, which suits insulators: a U favours moments, and an order of charges or orbitals that would open a gap can be missed."]}, "run_times": {"this_property": ["Drawing of randomly displaced supercells: 7 s on 4 vCPUs (AMD EPYC).", "r²SCAN+U single point, 14 runs (spin-polarised): from 4.8 min (228 atoms, 6 k-points) to 13 min (304 atoms, 2×2×2 k-mesh) on 16 vCPUs (AMD EPYC), summing to 2.2 h.", "r²SCAN+U single point, 14 runs (spin-polarised): from 8.6 min (380 atoms, 6 k-points) to 33 min (380 atoms, 18 k-points) on 32 vCPUs, summing to 3.1 h.", "phono3py and FourPhonon, phonon Boltzmann transport with three-phonon scattering and randomly sampled four-phonon processes, after a fit of force constants to given forces (38 atoms, 225 three-phonon q-points): 12 min on 16 vCPUs (Intel Xeon).", "Together these used 139 vCPU-hours."]}}